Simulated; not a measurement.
{"material": "AlN with Mg on 25% of the cation sites and Ta on 12.5% of the cation sites, as a (0001) film at -2% biaxial strain", "series": ["AlN with 2n Mg on cation sites and n Ta on cation sites, in a cell of 48 formula units, as a film at -2% strain: the number n changes", "AlN with 12 Mg on cation sites and 6 Ta on cation sites, in a cell of 48 formula units, as a film: the strain changes"], "method": "Plane-wave PAW DFT in our DFT code, with static nuclei, in a neutral periodic cell of 48 formula units, Al30Mg12Ta6N48. Structures were searched with the learned potential PET-MAD, which also proposed the steps, and relaxed on r²SCAN+rVV10's forces at the k-point (¼, ¼, ¼). Values in r²SCAN, PBEsol and LDA are each relaxed again in that functional, on its own lattice, and HSE06's are single points on the r²SCAN+rVV10 structures. Energies, gaps and charges are taken on four k-points that include Γ, after a search for lower electronic states, which also tries spin in the main method, and in the others if the gap is narrow. A gap is between the last filled and the first empty level there, a defect's included. The smooth cutoff is centred at 570 eV, or 510 eV in HSE06. The film is a bulk cell with no surfaces, whose plane is held at this strain from the same composition's stress-free wurtzite phase (positive is tensile). Its height is free. The cations are in one fixed quasi-random arrangement. Coordinations are Hoppe's effective ones, with their weighted bond lengths. The dopants' and vacancies' sites aren't searched again in the reversed state, so it can differ in energy. Uniform reversal is a climbing elastic band on which the columns of atoms along c are held in step. The atoms are otherwise free. A barrier is its top over the starting state. That top wasn't tested for a second unstable direction, so a lower way may lie beside it. The polarisation is half the charge that a reversal moves along c, by Berry phases. Those phases, and the images' and the reversed state's energies, are at (¼, ¼, ¼). The steepest slope is the field along c at which the band's own path would run downhill throughout. Nothing is relaxed in a field, so it only estimates the intrinsic coercive field. Real films switch by nuclei and moving walls, at lower fields. The free path holds no atoms, and its barrier depends on the cell's size. It was searched with PET-MAD, on which its way between the saddles rests. The other methods have only the saddle that is highest in the main one.", "known_errors": ["The checks against measurements give mean differences, for r²SCAN+rVV10 unless another method is named. Our marks were set beforehand. A value's is in brackets, and changes between compositions or stresses have to be within 50% of their size, with 80% going the right way.", "The polarisation, against the remanent one of AlScN, AlBN, AlYN, AlGdN, GaScN and ZnMgO films: 7% off on 15 values (mark 10%); the changes are 37% off; 6 of 6 go the right way. This met our marks.", "The steepest slope of a uniform reversal's energy against its polarisation, in stress-free cells, against alloy films' coercive fields: 4.0 times as large on 9 values (mark 50%). This missed our marks. In clamped AlScN it's 6 times. Films switch by nuclei and moving walls.", "That slope's relative changes, against those of coercive fields: the changes are 39% off; 12 of 14 go the right way. This met our marks.", "Barriers have no measured values. Other dopants weren't checked, nor the effects of vacancies.", "VASP's r²SCAN+rVV10 differs by 1% on 6 barriers (of 228 meV per formula unit on average).", "In undoped crystals, on 24 barriers (of 409 meV per formula unit on average), the differences from the RPA are 3% for r²SCAN+rVV10, 4% for r²SCAN, 8% for PBEsol, 4% for LDA and 2% for HSE06.", "The free path is searched twice, the second time harder, and the lower sound one is kept. ", "Our DFT code warns that the Berry phases' mesh is coarse, but 2×2×4 k-points changed 7 polarisations by 0.2% at most.", "Another quasi-random arrangement of the dopants changed 12 uniform barriers by 4% on average, and 19 meV per formula unit at most."], "starting_state": {"r²SCAN+rVV10": {"a_A": 3.153, "c_A": 5.14, "c_over_a": 1.63, "mean_u": 0.3788, "least_and_most_buckling_of_a_column_A": [0.46, 0.75], "volume_per_cation_site_A3": 22.13, "by_element": {"Al": {"coordination": 3.9, "bond_A": 1.882, "bader_charge_e": 2.5}, "Ta": {"coordination": 3.9, "bond_A": 1.937, "bader_charge_e": 2.5}, "Mg": {"coordination": 3.9, "bond_A": 2.024, "bader_charge_e": 1.69}, "N": {"coordination": 3.8, "bond_A": 1.917, "bader_charge_e": -2.29}}, "mean_stress_in_the_plane_GPa": -7.2}, "gap_eV": {"r²SCAN+rVV10": 1.81, "HSE06": 2.65}}, "uniform_reversal": {"by the layered hexagonal structure": {"motion": "Each buckled layer flattens, and buckles the other way.", "barrier_meV_per_formula_unit": {"r²SCAN+rVV10": 373.5, "r²SCAN": 379.8, "PBEsol": 339.7, "LDA": 339.4, "HSE06": 373.9}, "polarisation_uC_per_cm2": {"r²SCAN+rVV10": 133.1, "r²SCAN": 132.9, "PBEsol": 132.2, "LDA": 133.9}, "steepest_slope_as_a_field_there_and_back_MV_per_cm": {"r²SCAN+rVV10": [32.7, 31.0], "r²SCAN": [33.4, 31.6], "PBEsol": [29.8, 28.1], "LDA": [30.2, 28.5]}, "reversed_state's_energy_meV_per_formula_unit": {"r²SCAN+rVV10": -0.8, "r²SCAN": -0.6, "PBEsol": -0.5, "LDA": -0.8}, "r²SCAN+rVV10": {"anions'_mean_travel_against_the_cations_A": 1.247, "effective_charge_of_an_anion_over_that_travel_e": -2.95, "images": {"charge_switched_uC_per_cm2": [0.0, 6.6, 17.9, 36.0, 62.6, 95.5, 131.0, 167.4, 201.5, 229.2, 248.0, 259.4, 266.2], "energy_meV_per_formula_unit": [0.0, 17.2, 67.3, 145.9, 245.9, 336.7, 373.2, 335.1, 241.3, 140.8, 63.1, 15.5, -0.8], "largest_force_left_eV_per_A": 0.07}}, "top": {"r²SCAN+rVV10": {"a_A": 3.153, "c_A": 4.58, "c_over_a": 1.452, "mean_u": 0.4988, "least_and_most_buckling_of_a_column_A": [-0.01, 0.01], "volume_per_cation_site_A3": 19.72, "by_element": {"Al": {"coordination": 3.4, "bond_A": 1.81, "bader_charge_e": 2.52}, "Ta": {"coordination": 3.9, "bond_A": 1.923, "bader_charge_e": 2.51}, "Mg": {"coordination": 3.5, "bond_A": 1.929, "bader_charge_e": 1.69}, "N": {"coordination": 3.5, "bond_A": 1.848, "bader_charge_e": -2.31}}, "mean_stress_in_the_plane_GPa": -40.1}, "gap_eV": {"r²SCAN+rVV10": 0.95, "HSE06": 1.62}}}}, "lowest_free_path_found": {"search": "PET-MAD relaxed 10 paths, towards 1 reversed state. The one that was kept, by its r²SCAN+rVV10 top, began as the route by the layered hexagonal structure, taken by single columns. It has 19 high summits in PET-MAD, of which r²SCAN+rVV10 refined 2.", "barrier_meV_per_formula_unit": {"r²SCAN+rVV10": 65.9, "r²SCAN": 61.3, "PBEsol": 64.0, "LDA": 67.0, "HSE06": 60.2}, "r²SCAN+rVV10": {"barrier_eV_per_cell": 3.16, "barrier_over_the_lowest_uniform_one": 0.18, "columns_at_the_top": {"under a fifth of the way": 16, "on their way": 1, "over four fifths of the way": 7}}, "top": {"r²SCAN+rVV10": {"a_A": 3.153, "c_A": 5.256, "c_over_a": 1.667, "mean_u": 0.4571, "least_and_most_buckling_of_a_column_A": [-0.77, 0.8], "volume_per_cation_site_A3": 22.63, "by_element": {"Al": {"coordination": 3.8, "bond_A": 1.875, "bader_charge_e": 2.5}, "Ta": {"coordination": 3.9, "bond_A": 1.935, "bader_charge_e": 2.5}, "Mg": {"coordination": 3.8, "bond_A": 2.021, "bader_charge_e": 1.69}, "N": {"coordination": 3.8, "bond_A": 1.911, "bader_charge_e": -2.3}}, "mean_stress_in_the_plane_GPa": -7.3}, "gap_eV": {"r²SCAN+rVV10": 2.03, "HSE06": 2.88}}}, "changes": {"from": "AlN with Mg on 25% of the cation sites and Ta on 12.5% of the cation sites, as a (0001) film at 0% biaxial strain", "the barrier to uniform reversal by the layered hexagonal structure, in meV per formula unit": {"r²SCAN+rVV10": 147.7, "r²SCAN": 144.7, "PBEsol": 143.9, "LDA": 149.5, "HSE06": 145.0, "methods_agree_on_the_sign": "yes"}, "the barrier on the lowest free path found, in meV per formula unit": {"r²SCAN+rVV10": 3.1, "r²SCAN": 1.3, "PBEsol": 4.5, "LDA": 4.9, "HSE06": 1.2, "methods_agree_on_the_sign": "too close to tell"}, "the polarisation that reverses by the layered hexagonal structure, in μC/cm²": {"r²SCAN+rVV10": 10.8, "r²SCAN": 10.5, "PBEsol": 11.2, "LDA": 11.8, "methods_agree_on_the_sign": "yes"}}, "r²SCAN+rVV10_structure_at_the_top_by_the_layered_hexagonal_structure": {"cell_A": [[9.46, 0.0, 0.0], [0.0, 10.923, 0.0], [0.0, 0.0, 9.16]], "fractional_positions": {"Al": "0.9971 0.0110 0.9526; 0.1650 0.2552 0.9679; 0.9870 0.0029 0.4923; 0.1638 0.2538 0.4729; 0.9945 0.1705 0.7172; 0.1546 0.4205 0.7080; 0.9979 0.6695 0.1767; 0.1661 0.9238 0.1838; 0.9939 0.5018 0.4568; 0.9937 0.6637 0.7638; 0.1638 0.9207 0.7554; 0.3359 0.1634 0.2136; 0.5086 0.4058 0.2234; 0.5073 0.2447 0.4608; 0.3377 0.4904 0.9705; 0.5054 0.7454 0.9616; 0.5015 0.9249 0.2407; 0.5071 0.9184 0.6979; 0.8322 0.2538 0.9569; 0.6638 0.1606 0.1902; 0.6727 0.0039 0.4697; 0.8249 0.2523 0.4861; 0.6719 0.1603 0.7483; 0.8406 0.4198 0.7270; 0.6667 0.4964 0.9485; 0.8305 0.9189 0.1899; 0.6736 0.4944 0.4914; 0.8308 0.7580 0.4849; 0.6780 0.6664 0.7184; 0.8312 0.9192 0.7492", "Ta": "0.9963 0.1639 0.2279; 0.1513 0.7580 0.4686; 0.3327 0.1631 0.7232; 0.3331 0.6639 0.2203; 0.3329 0.6642 0.7184; 0.6761 0.6621 0.2245", "Mg": "0.1650 0.4183 0.2302; 0.0031 0.4938 0.9859; 0.1709 0.7542 0.9702; 0.3423 0.9989 0.9774; 0.4985 0.2516 0.9766; 0.3292 0.0044 0.4596; 0.5065 0.4101 0.7155; 0.3379 0.4857 0.4684; 0.5091 0.7507 0.4769; 0.6584 0.9951 0.9688; 0.8386 0.4156 0.2123; 0.8265 0.7533 0.9586", "N": "0.9984 0.9926 0.2215; 0.1737 0.2440 0.2233; 0.9953 0.1681 0.4653; 0.1543 0.4149 0.4794; 0.9993 0.0056 0.7246; 0.1542 0.2540 0.7156; 0.9996 0.1739 0.9788; 0.1769 0.4136 0.9572; 0.0010 0.5163 0.2336; 0.1595 0.7585 0.2248; 0.9876 0.6688 0.4705; 0.1487 0.9261 0.4704; 0.9983 0.5092 0.7077; 0.1560 0.7551 0.7125; 0.0008 0.6679 0.9692; 0.1571 0.9267 0.9673; 0.3310 0.9994 0.2215; 0.4994 0.2408 0.2214; 0.3311 0.1802 0.4847; 0.5169 0.4084 0.4594; 0.3326 0.9878 0.7148; 0.5088 0.2362 0.7143; 0.3214 0.1697 0.9505; 0.5040 0.4232 0.9785; 0.3471 0.4959 0.2193; 0.5001 0.7570 0.2232; 0.3286 0.6667 0.4691; 0.5082 0.9227 0.4716; 0.3270 0.4964 0.7179; 0.5109 0.7471 0.7156; 0.3412 0.6586 0.9685; 0.4977 0.8997 0.9656; 0.6681 0.9982 0.2222; 0.8240 0.2429 0.2200; 0.6703 0.1653 0.4690; 0.8358 0.4135 0.4801; 0.6705 0.9987 0.7151; 0.8325 0.2503 0.7216; 0.6750 0.1683 0.9682; 0.8274 0.4140 0.9568; 0.6640 0.4959 0.2205; 0.8441 0.7567 0.2238; 0.6797 0.6595 0.4582; 0.8329 0.9181 0.4683; 0.6762 0.5060 0.7180; 0.8361 0.7545 0.7192; 0.6603 0.6584 0.9836; 0.8425 0.9250 0.9686"}}, "run_times": ["one route's r²SCAN+rVV10 relaxations and elastic bands in our DFT code, with starts and steps from PET-MAD (96 atoms): 1,942 s on 8 vCPUs (Intel Xeon).", "a search for paths with PET-MAD, and its r²SCAN+rVV10 saddles in our DFT code, 2 runs (96 atoms): 4,395 to 5,488 s each on 16 vCPUs (Intel Xeon).", "r²SCAN+rVV10 single points in our DFT code, with a search for lower electronic states and Bader charges (96 atoms): 1,611 s on 8 vCPUs (Intel Xeon).", "the phases, bands and saddle relaxed again in r²SCAN, in our DFT code, with steps from PET-MAD (96 atoms): 1,662 s on 8 vCPUs (Intel Xeon).", "r²SCAN single points in our DFT code, with a search for lower electronic states (96 atoms): 197 s on 8 vCPUs (AMD EPYC 9755).", "the phases, bands and saddle relaxed again in PBEsol, in our DFT code, with steps from PET-MAD (96 atoms): 359 s on 8 vCPUs (AMD EPYC).", "PBEsol single points in our DFT code, with a search for lower electronic states (96 atoms): 184 s on 8 vCPUs (AMD EPYC).", "the phases, bands and saddle relaxed again in LDA, in our DFT code, with steps from PET-MAD (96 atoms): 532 s on 8 vCPUs (AMD EPYC).", "LDA single points in our DFT code, with a search for lower electronic states (96 atoms): 359 s on 8 vCPUs (AMD EPYC).", "HSE06 single points in our DFT code, with a search for lower electronic states (96 atoms): 58 s on one H100.", "r²SCAN+rVV10 single points in our DFT code, with a search for lower electronic states and Berry phases (96 atoms): 630 s on 8 vCPUs (Intel Xeon).", "r²SCAN single points in our DFT code, with a search for lower electronic states and Berry phases (96 atoms): 712 s on 8 vCPUs (AMD EPYC).", "PBEsol single points in our DFT code, with a search for lower electronic states and Berry phases (96 atoms): 109 s on 8 vCPUs (AMD EPYC).", "LDA single points in our DFT code, with a search for lower electronic states and Berry phases (96 atoms): 104 s on 8 vCPUs (AMD EPYC)."]}